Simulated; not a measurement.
{"formula": "Rb2Li2SiO4", "space_group": "P-1", "property": "point defect", "of": {"defect": "Ba on Rb's site", "site": ["Rb", "2i", 0.2911, 0.7256, 0.0205]}, "method": {"name": "HSE06 supercell at one k-point, with the atoms held where r²SCAN left them after a search in PBEsol, and corrected for its size", "program": "VASP 6.6.1, with our DFT code for the band gap and the permittivities, and pydefect 0.10.1 for the correction"}, "notes": ["Charges from +1 to −1 were calculated, in a supercell of 72 atoms whose images lie 10.3 Å apart. There, at one mean-value k-point, away from Γ, VASP relaxed eleven defect structures with PBEsol, and then, with r²SCAN, the best at each charge that the defect held. A relaxation stops, often at its first step in the second functional, once it is predicted to gain under 4 meV more in the first or 8 meV in the second, and that gain is counted. One that runs out of steps may have up to 50 meV left. The size correction (after Kumagai and Oba) uses a static permittivity of 7.0 to 9.9 by axis. Of two sites it is on the one that is lowest at a charge of +1, by 0.57 eV in PBEsol. Its other charges were started only there, and on another site its levels may differ.", "Only the nearest neighbours are listed, so longer bonds may be left out.", "The remaining notes are on the crystal's structure and ground state.", "The gap in r²SCAN is typically 20 to 30% too narrow, by our tests."], "caution": "Some of these results are doubtful; see the notes after them.", "structure": {"cell": {"a": 5.458, "b": 5.634, "c": 8.672, "alpha": 83.65, "beta": 74.92, "gamma": 85.94}, "sites": [["Rb", "2i", 0.025, 0.1521, 0.2651], ["Rb", "2i", 0.2911, 0.7256, 0.0205], ["Li", "2i", 0.1971, 0.593, 0.4197], ["Li", "2i", 0.4287, 0.1857, 0.4387], ["Si", "2i", 0.3535, 0.3137, 0.72], ["O", "2i", 0.1398, 0.3581, 0.6128], ["O", "2i", 0.2298, 0.2057, 0.9023], ["O", "2i", 0.4196, 0.8663, 0.3807], ["O", "2i", 0.4994, 0.5598, 0.7191]], "relaxed_in": "r²SCAN", "starting_structure": "a calculated one from the Materials Project"}, "values": {"host_band_gap_eV": 5.73, "stable_charges": [1, 0], "further_charges_may_be_stable": true, "transition_levels": [{"charges": "+1/0", "above_valence_band_eV": null, "below_conduction_band_eV": null}]}, "ground_state": {"method": "r²SCAN", "program": "our DFT code", "energy_above_hull_meV_per_atom": 0, "magnetic_order": "none"}, "notes_on_the_results": {"notes": ["VASP then ran HSE06 on two of the defect's structures and on the perfect cell, with the atoms held. Those are the states that were stable in r²SCAN or might become so, and the hybrid hasn't tested any other charge. The valence-band top is the perfect cell's highest level, moved by r²SCAN's step from its k-point to the true top, and the gap of 5.7 eV is HSE06's by our DFT code.", "As the Fermi level rises through the gap, the defect's charge goes from +1 to 0. (+1/0) isn't settled: at a charge of 0, the study in r²SCAN, with self-interaction taken out, traps its electron, and the hybrid binds it less than that study does, and by under 0.6 eV if at all, on a structure from that study. It isn't known whether the defect can turn negative.", "Counting from the valence-band top, the study from r²SCAN's energies, in the same gap, has (+1/0) at 5.24 eV. That study's energy at a charge of 0 isn't plain r²SCAN's, whose self-interaction tends to spread a carrier. The trapped electron's energy is taken from its orbital, as calculated in the same structure without that carrier. Not all of that study's levels are settled.", "At a charge of +1, it has 6 O at 2.63 to 2.92 Å, 1 Si at 3.29 Å and 2 Rb at 3.36 to 3.48 Å, where Rb had 6 O at 2.76 to 3.27 Å, 2 Rb at 3.28 to 3.36 Å and 1 Si at 3.31 Å.", "With self-interaction taken out, the study in r²SCAN traps an electron 0.49 eV from the conduction-band bottom, at a charge of 0. Methods can differ by half an eV or more on such a carrier, even on one structure.", "At a charge of −1 the extra electrons spread widely from each of the search's usual starting structures that settled in PBEsol, whose conduction band lies too low. So four distorted starting structures were relaxed again at a k-point where that band lies 0.60 eV higher. None gave a settled structure with those electrons localised in the gap. A DX centre isn't ruled out.", "These further numbers aren't settled. A state at a charge of 0 isn't counted, since a carrier is bound less than in r²SCAN with its self-interaction taken out. If it is counted, then by HSE06's own states, at +1 and 0, (+1/0) lies 0.11 eV inside the conduction band.", "No starting structure put a second electron into the first one's distortion, so a state with two may lie lower than any here, which would deepen its level or add one.", "HSE06 often makes so wide a gap too narrow, by a few tenths of an eV or, in the widest, by over 2 eV, so levels may lie further from one edge or both than is given, and one just inside the true gap may be missed."], "on_the_method": {"known_error": "Twenty donors' levels were 0.13 eV from measured ones on average, but the eight deeper than 0.1 eV were 0.3 off and the worst 1.2."}}, "run_times": {"this_property": ["Our DFT code, r²SCAN single point (18 atoms, 36 k-points): 9 s on 4 vCPUs (Intel Xeon).", "Our DFT code, HSE06 single point with band energies (18 atoms, 24 k-points, bands at 1 k-point): 49 s on 16 vCPUs (AMD EPYC).", "Our DFT code, r²SCAN single point with band energies (18 atoms, 84 k-points, bands at 4 k-points): 8 s on 16 vCPUs (Intel Xeon).", "Our DFT code, r²SCAN DFPT Γ-point phonons, permittivity and Born charges with their ground state (18 atoms, 36 k-points, further k-points of its own for the field's response): 1.7 min on 4 vCPUs (Intel Xeon 6975P-C).", "pydefect, finite-size charge corrections, 17 runs: 2 to 5 s each on 4 vCPUs, summing to 51 s.", "Its runs, timed or not, include those on the perfect crystal, and the semilocal search for the defect's structures."]}}